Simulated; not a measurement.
{"formula": "Sc3P2Te", "space_group": "P-3m1", "property": "orbital make-up of the electronic states", "method": {"name": "r²SCAN, with Löwdin's projections of the states", "program": "our DFT code", "known_error": "In our tests on 61 crystals, our DFT code and VASP agreed within 0.05 eV on a centre and 1 point on a share nine times in ten, but another choice of orbitals often changes a share by 10 to 60% of itself, and typically moves a centre by 0.1 eV, or by 0.3 for an early metal's d and 0.7 for a metal's p."}, "notes": ["Our DFT code projects the states on free atoms' orbitals, made orthogonal by Löwdin's method, and our own script averages over energy, so counts and shares are approximate.", "A shell's centre is the mean energy of the middle 80% of its filled states, over all its element's atoms, and its marks are the means around their 10% and 90% points. Its count includes its share of the bonds, so a formally empty shell has one too.", "Energies are from the Fermi level, and states are counted down to −17 eV. A shell may have gaps between its marks, so its centre is a mean and needn't be a level. Weight in a distant band can pull a mark far out, and the centre too.", "Densities of states are of both spins, and are converged to about 5%, except beside narrow peaks and in dips. Those at the Fermi level are averaged over about 0.1 eV, so beside a steep edge they take in its tail.", "The rest of the states lies in shells that aren't named, such as most elements' outer s, or in no orbital, as between the atoms. Most metals' empty p shells aren't projected on, so their neighbours' counts and shares take in part of that weight.", "The d shell of Sc is wide enough to take in part of the neighbours' states, so its weight in the filled states and at the Fermi level can be too high.", "These states are calculated without spin–orbit coupling, which would split Te 5p."], "structure": {"cell": {"a": 3.863, "c": 9.668}, "sites": [["Sc", "1a", 0, 0, 0], ["Sc", "2d", "1/3", "2/3", 0.2952], ["P", "2d", "1/3", "2/3", 0.8437], ["Te", "1b", 0, 0, 0.5]], "relaxed_in": "r²SCAN", "starting_structure": "a calculated one from the Open Quantum Materials Database"}, "values": {"filled_shells": {"Sc 3d": {"electrons_per_atom": 1.8, "centre_eV": -3.05, "lower_mark_eV": null, "upper_mark_eV": -0.6}, "P 3p": {"electrons_per_atom": 4.1, "centre_eV": -3.33, "lower_mark_eV": -4.9, "upper_mark_eV": -2.3}, "Te 5s": {"electrons_per_atom": 1.7, "centre_eV": -12.23, "lower_mark_eV": -12.9, "upper_mark_eV": -10.9}, "Te 5p": {"electrons_per_atom": 4.7, "centre_eV": -3.83, "lower_mark_eV": -5.4, "upper_mark_eV": -2.1}}, "states_at_the_fermi_level_per_eV_per_atom": 0.25, "mean_states_per_eV_per_atom_in_ranges_from_the_fermi_level": {"−1.5 to 0 eV": 0.15, "−0.3 to 0 eV": 0.23, "0 to 0.3 eV": 0.3, "0 to 1.5 eV": 0.74}, "shares_at_the_fermi_level_percent": {"Sc 3d": 86, "P 3p": 5, "Te 5p": 3, "the rest": 6}, "states_at_the_fermi_level_per_eV_per_atom_of_its_element": {"Sc 3d": 0.44, "P 3p": 0.035, "Te 5s": 0.003, "Te 5p": 0.051}}, "ground_state": {"method": "r²SCAN", "program": "our DFT code", "energy_above_hull_meV_per_atom": 23, "magnetic_order": "none"}, "notes_on_the_results": {"notes": ["Part of Sc 3d lies far down, among the s bands, which pull its lower mark down to −7.8 eV, so that isn't given as a value.", "Within 1.5 eV of the Fermi level the density of states, per eV and atom and averaged over about 0.1 eV, is highest (1.31) at +1.20 eV. Within 1.5 eV of the Fermi level it is lowest (0.067) at −1.10 eV.", "The remaining notes are on the crystal's structure and ground state.", "The crystal lies 23 meV per atom above another structure of this formula, one from Alexandria in space group P6_3/mmc."]}, "run_times": {"this_property": ["Our DFT code, r²SCAN single point with density of states (6 atoms, 484 k-points, 2,800-point k-mesh for the density of states): 7 s on 16 vCPUs (AMD EPYC)."]}}